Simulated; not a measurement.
{"formula": "TiVMoZn", "space_group": "P4mm", "property": "orbital make-up of the electronic states", "method": {"name": "r²SCAN, with Löwdin's projections of the states", "program": "our DFT code", "known_error": "In our tests on 61 crystals, our DFT code and VASP agreed within 0.05 eV on a centre and 1 point on a share nine times in ten, but another choice of orbitals often changes a share by 10 to 60% of itself, and typically moves a centre by 0.1 eV, or by 0.3 for an early metal's d and 0.7 for a metal's p."}, "notes": ["Our DFT code projects the states on free atoms' orbitals, made orthogonal by Löwdin's method, and our own script averages over energy, so counts and shares are approximate.", "A shell's centre is the mean energy of the middle 80% of its filled states, over all its element's atoms, and its marks are the means around their 10% and 90% points. Its count includes its share of the bonds, so a formally empty shell has one too.", "In our tests against measurement (in arXiv:1505.05245 and arXiv:2007.11150), r²SCAN put the d states of Zn and Cd 1.6 to 3.2 eV too high.", "Energies are from the Fermi level, and states are counted down to −17 eV. A shell may have gaps between its marks, so its centre is a mean and needn't be a level. Weight in a distant band can pull a mark far out, and the centre too.", "Densities of states are of both spins, and are converged to about 5%, except beside narrow peaks and in dips. Those at the Fermi level are averaged over about 0.1 eV, so beside a steep edge they take in its tail.", "The rest of the states lies in shells that aren't named, such as most elements' outer s, or in no orbital, as between the atoms. Most metals' empty p shells aren't projected on, so their neighbours' counts and shares take in part of that weight.", "The remaining notes are on the crystal's structure and ground state.", "r²SCAN can give a metal moments that are too large, or that the real one lacks, and can choose the wrong order."], "values": {"filled_shells": {"Ti 3d": {"electrons_per_atom": 3.0, "centre_eV": -1.63, "lower_mark_eV": -3.8, "upper_mark_eV": -0.4}, "V 3d": {"electrons_per_atom": 4.0, "centre_eV": -1.62, "lower_mark_eV": -3.6, "upper_mark_eV": -0.3}, "Mo 4d": {"electrons_per_atom": 5.5, "centre_eV": -2.13, "lower_mark_eV": -3.6, "upper_mark_eV": -0.8}, "Zn 3d": {"electrons_per_atom": 9.9, "centre_eV": -7.2, "lower_mark_eV": -7.4, "upper_mark_eV": -7.0}}, "states_at_the_fermi_level_per_eV_per_atom": 0.8, "mean_states_per_eV_per_atom_in_ranges_from_the_fermi_level": {"−1.5 to 0 eV": 1.01, "−0.3 to 0 eV": 0.78, "0 to 0.3 eV": 0.76, "0 to 1.5 eV": 0.89}, "shares_at_the_fermi_level_percent": {"V 3d": 38, "Ti 3d": 26, "Mo 4d": 15, "Zn 3d": 1, "the rest": 20}, "states_at_the_fermi_level_per_eV_per_atom_of_its_element": {"Ti 3d": 0.83, "V 3d": 1.22, "Mo 4d": 0.47, "Zn 3d": 0.02}}, "structure": {"cell": {"a": 3.163, "c": 5.931}, "sites": [["Ti", "1a", 0, 0, 0], ["V", "1a", 0, 0, 0.4836], ["Mo", "1b", 0.5, 0.5, 0.2556], ["Zn", "1b", 0.5, 0.5, 0.7363]], "relaxed_in": "r²SCAN", "starting_structure": "a calculated one from the Alexandria database"}, "ground_state": {"method": "r²SCAN", "program": "our DFT code", "energy_above_hull_meV_per_atom": 55, "magnetic_order": "antiferromagnetic"}, "notes_on_the_results": {"notes": ["Within 1.5 eV of the Fermi level the density of states, per eV and atom and averaged over about 0.1 eV, is highest (1.57) at the lower end of that range. Within 1.5 eV of the Fermi level it is lowest (0.33) at +0.40 eV."]}, "run_times": {"this_property": ["Our DFT code, r²SCAN single point with density of states (8 atoms, 9×9×9 k-mesh, 16×16×16 k-mesh for the density of states, spin-polarised): 49 s on 16 vCPUs (AMD EPYC)."]}}